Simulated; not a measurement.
{"property": "capture of carriers at a defect's level", "host": "α-quartz SiO₂", "formula": "SiO2", "space_group": "P3_221", "defect": "F on a site of O next to Ge on a site of Si", "symbol": "F_O–Ge_Si", "level": "(0/-1)", "method": "Every value is calculated by DFT, and not measured, in our plane-wave PAW DFT code. Each is under its method's name: the screened hybrid HSE06; DD-r²SCAN, which is r²SCAN with a share of 1/ε∞ = 0.417 of unscreened exact exchange; the middle-range hybrid HISS; or plain r²SCAN, whose gap is too narrow. The cell has 144 sites, on r²SCAN's lattice, with one mean-value k-point and smooth cutoffs centred on 510 eV (HSE06 and HISS) and 570 eV (DD-r²SCAN and r²SCAN). Each charge's start came from a search of many sites, shapes and spins in r²SCAN and HSE06, on an earlier build. HSE06 relaxed those starts. To find two states that a downhill path joins, one charge's structure is then given the other charge and relaxed. Each method relaxed both states at those spins, and followed each along the line through the minima, with closed shells kept unpolarised. Lower electronic states were searched for at both minima's structures, and not at the other points. The points take a looser SCF tolerance than the default, which moved a test's energy by under 0.2 meV. Where the carrier leaves its orbital on the defect, the difference of the two curves is extended as a straight line. Levels have Kumagai and Oba's correction (Phys. Rev. B 89, 195205), and count from that method's own band edges. The ions beyond the cell are added, as a second vibration that a point charge displaces, to the relaxation energies, Huang–Rhys factors, light, barriers and cross-sections. Cross-sections follow Alkauskas, Yan and Van de Walle (Phys. Rev. B 90, 075202), on each method's anharmonic curves. All take HSE06's electron–phonon coupling with the bands within 26 meV of the edge, uncorrected for the cell's charge, and a point charge's Sommerfeld factor at HSE06's harmonic mean mass. That analysis is by our own code. There is no spin–orbit coupling, dispersion term, vibrational entropy or narrowing of the gap by vibrations.", "lab_check": {"result": "This kind missed most of the marks that were set before it was compared with measurements. Only its levels passed. The figures are HSE06's, mostly for Si, Ge and GaN, and no gate oxide or silicon nitride was checked.", "levels": "Passed in HSE06 and DD-r²SCAN, and missed in the other two. 55 of 57 were found, and missed by 0.13 eV on average (10% of the gap), and by up to 0.67. DD-r²SCAN's missed by 0.13, HISS's by 0.18 and r²SCAN's by 0.28. Differences within a host missed by 0.14 eV, which is 90% of their mean size, though those over 0.2 eV had the right sign in 93% of pairs. The only three in oxides (Ga₂O₃ and ZnO) were all about 0.4 eV too shallow (34 to 71% of their depth). HSE06's gaps of GaN and AlN are 8% too narrow, and the other hybrids' 5 to 16% too wide. Oxides' gaps may be further off.", "relaxation_energies": "Missed. 20 were too large by 0.17 eV on average (53% of the measured mean), as an offset and not a factor, and the other hybrids' were larger still. In GaN about 0.07 eV of that comes from how the measured ones are defined. Changes within a host were good to 28%, and those over 0.1 eV had the right sign in 96% of pairs. Ten phonon energies were 37% too low, largely as they leave out the ions beyond the cell.", "light": "Missed. All 16 energies were too low, by 0.45 eV on average (17%; DD-r²SCAN's missed by 12% and HISS's by 11%) and by up to 1.3 in ZnO, though changes over 0.2 eV within a host all had the right sign. Ten widths in GaN were within 11% on average, but their order was unreliable.", "cross_sections": "Missed badly. 30 of 44 got a value. The 16 that release under three times their relaxation energy were off by a median factor of 10, and by up to 10⁵. The other 14 were off by a median factor of about 6,000, and by up to 10¹⁰ or more, nearly all too low, as were all 7 at attractive centres.", "barriers": "Missed. The cross-sections' own had a value for only 11, which missed by 0.02 eV on average, or as much as their size. Of the 16 classical barriers on the curves, 8 were under 0.1 eV, and the rest were 0.12 to 2.3 eV. So a high barrier or a small cross-section here doesn't show that the real capture is slow."}, "known_error": "A random sample, of 69 levels of 25 defects, was repeated in HSE06 in a cell about twice as large, at one k-point. In gaps over 2 eV the levels moved by 0.3% of the gap on average, the relaxation energies by 1.5% of their mean and the barriers by 5% of theirs. In narrower gaps those were 1.3%, 7% and 27%, the last mostly in a few cases. Cross-sections typically moved under twofold, but at worst by over 10⁵ (in Ge). By the later, fuller set of those repeats, about one in nine distances between the minima, and one in seven Huang–Rhys factors, moved by 10% or more. Searching 26 crossings in all coordinates changed their barriers by about 20% of their mean, and lowered 5 by over 0.1 eV. In a small cell, VASP's HSE06 repeated 172 sums of the two relaxation energies to 0.3% of their mean in the wider gaps, and to 0.5% in the narrower. In one more it ended in another electronic state, and was 55% higher. A barrier that rests on an extended curve is rough. Searching 61 defects again, with three times the random moves, found a lower state at 7 of their 183 stable charges (4%).", "definitions": "Q is the mass-weighted distance along the straight line from the higher charge's minimum (x = 0) to the lower's (x = 1). A charge's relaxation energy is its energy at the other's structure above its own minimum. Its phonon energy is from the cell's curvature along Q about that minimum, and its Huang–Rhys factor counts the phonons in its relaxation. A barrier on the curves is the least classical energy at which the two states meet, with the carrier at its band's edge. Tunnelling or a crossing off the line can make a real activation energy far lower, and a repulsive centre's field adds to it. Marcus's is (released − λ)²/4λ, for the mean relaxation energy λ, where the two are within twofold. A capture is inverted if it releases more than the final charge's relaxation energy. Light's energies are vertical ones, between the level and that band's edge. They're given where they lie in the gap and both charges keep the carrier on the defect, and don't show that it glows. A width is at half height, for a Gaussian. It takes one vibration along the line for all those in the cell, and so is narrower than they would give wherever soft and stiff ones both take part. A cross-section is for direct capture by many phonons alone, into one final structure, and is the coefficient over √(3kT/m), with the density-of-states mass. It leaves out capture through excited or hydrogen-like states, other vibrations, Auger capture and light, so a real one can be far larger. The carrier is taken to be in its band, though many oxides trap holes by themselves. A host's atom between the sites, with an empty site beside it, has sometimes just swung aside by about 1 Å, with its bonds whole. A small v is a vacancy.", "notes_with_values_in_HSE06_unless_they_name_another_method": ["Some of these results are doubtful; see the notes after them."], "band_gap_eV": {"HSE06": 7.82, "DD-r²SCAN": 10.58, "HISS": 8.97, "r²SCAN": 6.61}, "level_above_valence_band_eV": {"HSE06": 4.8, "DD-r²SCAN": 6.67, "HISS": 5.56, "r²SCAN": 3.93}, "distance_between_the_minima_u½Å": {"HSE06": 5.08, "DD-r²SCAN": 4.6, "HISS": 4.88, "r²SCAN": 5.08}, "longest_move_of_an_atom_Å": {"HSE06": 0.39, "DD-r²SCAN": 0.32, "HISS": 0.36, "r²SCAN": 0.42}, "part_of_each_relaxation_energy_from_ions_beyond_the_cell_eV": 0.33, "states": [{"charge": 0, "net_spin_μB": 1, "structure_in_HSE06": "One F lies 0.31 Å from a 2-fold site of O, with 1 Si at 1.57 Å. One Ge lies between the sites, with 3 O at 1.75 to 1.77 Å. A 4-fold site of Si is empty, 1.86 Å from the F and 1.06 Å from the Ge. Those two atoms are 2.92 Å apart.", "relaxation_energy_eV": {"HSE06": 1.5, "DD-r²SCAN": 1.59, "HISS": 1.59, "r²SCAN": 1.42}, "phonon_energy_meV": {"HSE06": 19, "DD-r²SCAN": 22, "HISS": 20, "r²SCAN": 18}, "Huang_Rhys_factor": {"HSE06": 64.0, "DD-r²SCAN": 60.0, "HISS": 64.0, "r²SCAN": 62.0}}, {"charge": -1, "net_spin_μB": 0, "structure_in_HSE06": "One F lies 0.54 Å from a 2-fold site of O, with 1 Si at 1.56 Å. One Ge lies between the sites, with 3 O at 1.84 to 1.89 Å. A 4-fold site of Si is empty, 1.96 Å from the F and 1.28 Å from the Ge. Those two atoms are 3.23 Å apart.", "relaxation_energy_eV": {"HSE06": 1.64, "DD-r²SCAN": 1.74, "HISS": 1.75, "r²SCAN": 1.57}, "phonon_energy_meV": {"HSE06": 23, "DD-r²SCAN": 25, "HISS": 24, "r²SCAN": 23}, "Huang_Rhys_factor": {"HSE06": 59.0, "DD-r²SCAN": 58.0, "HISS": 61.0, "r²SCAN": 57.0}}], "electron_capture": {"reaction": "F_O–Ge_Si(0) + e⁻ → F_O–Ge_Si(-1)", "centre": "neutral", "energy_released_eV": {"HSE06": 3.02, "DD-r²SCAN": 3.91, "HISS": 3.41, "r²SCAN": 2.67}, "Marcus's_barrier_eV": {"HSE06": 0.34, "DD-r²SCAN": 0.76, "HISS": 0.45, "r²SCAN": 0.23}, "emitted_light_eV": {"HSE06": 1.39, "DD-r²SCAN": 2.18, "HISS": 1.66, "r²SCAN": 1.11}, "its_width_at_0_K_eV": {"HSE06": 0.59, "DD-r²SCAN": 0.63, "HISS": 0.61, "r²SCAN": 0.58}, "absorbed_light_that_frees_the_carrier_eV": {"HSE06": 4.52, "DD-r²SCAN": 5.5, "HISS": 5.0, "r²SCAN": 4.1}, "direct_multiphonon_cross_section_at_300_K_cm²": {"HSE06": 1.5e-17, "DD-r²SCAN": 4.1e-21, "HISS": 1.6e-18, "r²SCAN": 1.9e-16}, "its_range_among_the_hybrids_in_decades": 3.6, "in_HSE06": {"coupling_eV_per_u½Å": 0.036, "coupling_taken_at": "F_O–Ge_Si(-1)", "Sommerfeld_factor_at_300_K": 1.0, "coefficient_at_300_K_cm³_per_s": 2.5e-10, "cross_section_cm²": {"150 K": 5.4e-18, "450 K": 3.8e-17}, "its_activation_energy_near_300_K_eV": 0.05}}, "hole_capture": {"reaction": "F_O–Ge_Si(-1) + h⁺ → F_O–Ge_Si(0)", "centre": "attractive", "energy_released_eV": {"HSE06": 4.8, "DD-r²SCAN": 6.67, "HISS": 5.56, "r²SCAN": 3.93}, "barrier_rests_on_an_extended_curve_in": "HSE06", "barrier_on_the_curves_eV": {"HSE06": "over 2.5", "DD-r²SCAN": "over 2.5", "HISS": "over 2.5"}, "Marcus's_barrier_eV": {"HSE06": 1.67, "DD-r²SCAN": "over 2.5", "HISS": 2.26, "r²SCAN": 0.99}, "emitted_light_eV": {"HSE06": 3.3, "DD-r²SCAN": 5.08, "HISS": 3.97, "r²SCAN": 2.51}, "its_width_at_0_K_eV": {"HSE06": 0.59, "DD-r²SCAN": 0.61, "HISS": 0.6, "r²SCAN": 0.58}, "absorbed_light_that_frees_the_carrier_eV": {"HSE06": 6.44, "DD-r²SCAN": 8.41, "HISS": 7.32, "r²SCAN": 5.5}, "doubts_on_the_cross_section": "In HSE06 the capture releases over three times its relaxation energy, where one vibration gives far too little, and other routes usually take over. An attractive centre often captures much faster through its hydrogen-like states.", "direct_multiphonon_cross_section_at_300_K_cm²": {"HSE06": "under 1e-24", "DD-r²SCAN": "under 1e-24", "HISS": "under 1e-24", "r²SCAN": 5.5e-23}, "in_HSE06": {"coupling_eV_per_u½Å": 0.011, "coupling_taken_at": "F_O–Ge_Si(0)", "Sommerfeld_factor_at_300_K": 63.0}}, "agreement_between_methods": {"the_level_lies": {"in the gap's upper half": "HSE06, DD-r²SCAN, HISS and r²SCAN"}, "the_lower_barrier_on_the_curves_is": {"the electron's": "HSE06, DD-r²SCAN, HISS and r²SCAN"}, "the_electron's_capture_is": {"inverted": "HSE06, DD-r²SCAN, HISS and r²SCAN"}, "the_hole's_capture_is": {"inverted": "HSE06, DD-r²SCAN, HISS and r²SCAN"}, "range_of_λ_among_the_hybrids_as_percent_of_its_mean": 6}, "atoms_in_HSE06": {"orbital_that_takes_the_carrier": "By Löwdin's projections at x = 0.5 and one k-point, which can make like atoms differ, it has 58% on Ge1 (mostly s), 10% on O2 (mostly p), 9% on O1 (mostly p) and 9% on O3 (mostly p), and 1% on the half of the atoms that is furthest from the defect.", "bonds_and_near_distances_that_change_most_Å_from_0_to_-1": ["O1–Ge1 1.774 → 1.886", "O3–Ge1 1.764 → 1.864", "O2–Ge1 1.747 → 1.837", "O1–Si3 1.605 → 1.572", "Si2–O3 1.614 → 1.583", "Si4–O2 1.599 → 1.573"], "columns": "atom | place at x = 0, in Å from the defect's middle | move to x = 1, in Å | moments at x = 0 and 1, in μB | Bader charges likewise", "nearest_atoms": ["F1 | -0.98 0.69 -1.05 | -0.12 0.22 0.12 | 0.00 0.00 | -0.87 -0.86", "Ge1 | 0.83 -0.62 0.83 | 0.24 -0.17 -0.09 | 0.52 0.00 | 1.96 1.41", "Si1 | -2.38 0.27 -1.63 | -0.01 0.05 0.05 | 0.00 0.00 | 3.36 3.36", "O1 | 0.32 0.97 1.41 | 0.07 -0.15 0.01 | 0.10 0.00 | -1.47 -1.54", "O2 | 1.46 -0.52 -0.79 | -0.24 0.21 -0.23 | 0.10 0.00 | -1.48 -1.54", "O3 | -0.67 -1.55 0.72 | 0.04 -0.01 -0.07 | 0.11 0.00 | -1.47 -1.54", "O4 | 2.81 -0.92 2.78 | 0.05 -0.11 0.27 | 0.06 0.00 | -1.68 -1.70", "Si2 | -1.44 -2.14 2.01 | 0.07 0.04 -0.07 | 0.01 0.00 | 3.34 3.33", "Si3 | 1.19 2.16 2.04 | -0.01 -0.12 -0.03 | 0.01 0.00 | 3.34 3.33", "Si4 | 2.60 0.18 -1.68 | -0.10 0.06 -0.08 | 0.01 0.00 | 3.35 3.33"]}, "curves_in_HSE06": {"columns": "x | Q in u½Å | the cell's energy in eV above its own minimum, of F_O–Ge_Si(0) | of F_O–Ge_Si(-1). Brackets mark a point that the curve leaves out, as one charge's electrons are changing their state there or before it, and a dash one that wasn't obtained.", "points": ["-1.40 | -7.10 | 2.613 | 5.587", "-1.06 | -5.37 | 1.422 | 4.250", "-0.72 | -3.66 | 0.623 | 3.157", "-0.36 | -1.81 | 0.145 | 2.156", "0.00 | 0.00 | 0.000 | 1.304", "0.25 | 1.27 | 0.069 | 0.790", "0.50 | 2.54 | 0.278 | 0.376", "0.75 | 3.81 | 0.639 | 0.099", "1.00 | 5.08 | 1.165 | 0.000", "1.30 | 6.60 | 2.026 | 0.156", "1.58 | 8.04 | 3.069 | 0.606", "1.88 | 9.57 | 4.377 | 1.397", "2.21 | 11.20 | (5.970) | 2.589"]}, "host_crystal": {"primitive_cell_Å": ["4.9192 0.0000 0.0000", "-2.4596 4.2602 0.0000", "0.0000 0.0000 5.4160"], "supercell_matrix": [[-2, 1, 0], [-2, -3, 0], [2, 1, 2]], "nearest_image_Å": 13, "means_over_directions_in_r²SCAN": {"optical_permittivity": 2.4, "static_permittivity": 4.5, "mean_longitudinal_optical_phonon_meV": 124}, "masses_of_one_band_and_valley_in_HSE06": {"electron": {"density_of_states": 0.49, "harmonic_mean": 0.49}, "hole": {"density_of_states": 4.2, "harmonic_mean": 3.0}}}, "notes_on_the_results": {"notes_with_values_in_HSE06_unless_they_name_another_method": ["In F_O–Ge_Si(0), Ge has left its site.", "This F_O–Ge_Si(-1) lies 0.13 eV above the lowest that was found at that charge, and so is metastable. The level between the two charges' lowest states is at 4.67 eV from the valence band's edge.", "In F_O–Ge_Si(-1), Ge has left its site.", "A level that involves a strongly relaxed state can depend on the cell. "]}, "run_times": ["HSE06 relaxation and search for lower electronic states in our DFT code, 4 runs (144 atoms): 17 to 30 s each on one H100.", "HSE06 in our DFT code: both charges' relaxations, the points of both curves, and the searches for lower electronic states (144 atoms): 141 s on one H100.", "HSE06 relaxation of the perfect supercell, and band edges in the primitive cell, in our DFT code (144 atoms): 15 s on one H200.", "HSE06 electron–phonon couplings with the band edges in our DFT code (144 atoms): 111 s on one H100.", "DD-r²SCAN in our DFT code: both charges' relaxations, the points of both curves, and the searches for lower electronic states (144 atoms): 196 s on one H100.", "DD-r²SCAN relaxation of the perfect supercell, and band edges in the primitive cell, in our DFT code (144 atoms): 16 s on one H200.", "HISS in our DFT code: both charges' relaxations, the points of both curves, and the searches for lower electronic states (144 atoms): 167 s on one H100.", "HISS relaxation of the perfect supercell, and band edges in the primitive cell, in our DFT code (144 atoms): 24 s on one H200.", "r²SCAN in our DFT code: both charges' relaxations, the points of both curves, and the searches for lower electronic states (144 atoms): 517 s on 32 vCPUs (Intel Xeon 6975P-C).", "r²SCAN relaxation of the perfect supercell, and band edges in the primitive cell, in our DFT code (144 atoms): 10 s on 32 vCPUs (AMD EPYC)."]}